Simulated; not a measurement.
{"title": "Selective deposition: HfCl₄ [hafnium tetrachloride] on a layer of the inhibitor SiMe₂(NMe₂)₂ [bis(dimethylamino)dimethylsilane] on methylated amorphous SiO₂ (a model of SiOCH), with 2.8 Si–CH₃ and 1.4 OH per nm²", "layer": {"each_molecule_binds_by": "SiMe₂(NMe₂)₂ + H* → SiC₄H₁₂N* + C₂H₇N", "molecules_in_the_full_cell": 1, "molecules_per_nm2": 0.7, "note": "The layer is taken as given here, whether or not it would form and last at a process's temperature."}, "notation": "A star marks what is bound to the surface, and an inhibitor's group is written as its formula in square brackets.", "series": [{"series": "Selective deposition: HfCl₄ [hafnium tetrachloride] on a layer of SiMe₂(NMe₂)₂ [bis(dimethylamino)dimethylsilane] on each surface", "what_changes": "the surface"}, {"series": "Selective deposition: each precursor on a layer of SiMe₂(NMe₂)₂ [bis(dimethylamino)dimethylsilane] on methylated amorphous SiO₂ (a model of SiOCH), with 2.8 Si–CH₃ and 1.4 OH per nm²", "what_changes": "the precursor"}, {"series": "Selective deposition: HfCl₄ [hafnium tetrachloride] on a layer of each inhibitor on methylated amorphous SiO₂ (a model of SiOCH), with 2.8 Si–CH₃ and 1.4 OH per nm²", "what_changes": "the inhibitor"}], "method": {"slab": "The slab was cut from a glass that the learned potential PET-MAD-S 1.6 quenched from the melt, and that r²SCAN+rVV10 relaxed to zero stress. Its lower part is held, and the cut bonds there are capped with H or OH. That potential chose which silanols to condense, and CH₃ then took the place of four of the six OH that were left. One OH lies in the open, and the other is sheltered, on a Si that also bears a CH₃. r²SCAN+rVV10 relaxed that, and found none of a learned potential's annealed forms lower. Learned potentials proposed the layer's packing. For this record DFT relaxed all but the 34 held atoms of the slab's 126 (Si₃₀C₈H₃₁NO₅₆), in a periodic cell of 12.05 by 12.04 Å at 91° (1.45 nm²) that is 27.5 Å high.", "dft": "Plane-wave PAW DFT, with a cutoff of 540 eV (around which the plane waves fade out), the Γ point alone, Gaussian smearing of 0.01 eV and a dipole correction. Each gas is one molecule in a box, at the same cutoff. Structures were converged on r²SCAN+rVV10's own forces, to 0.05 eV/Å, or at worst 0.1, unless a doubt says otherwise, by our optimiser, in which a learned potential only chooses the next point. Each energy is then a single point with a search for lower electronic states, magnetic ones included. The values in HSE06-D3(BJ), optB88-vdW, rev-vdW-DF2 and ωB97M-V are such single points on r²SCAN+rVV10's structures, and not those methods' own minima or saddles.", "search": "The structures were proposed by the potential PET-MAD (PET-MAD-S 1.6, learned from r²SCAN without spin), with D3(BJ) added. For binding, the whole precursor was dropped on the layer from up to 32 starts, and the lowest were briefly annealed with the layer. A reaction's own start counts as bound too, unless the potential's way in to it has a hump that would hinder it. A lower start behind such a hump is noted, or listed as a reaction if it binds by over 1.8 eV. Each search's energies count from the lowest, in DFT, of a few forms of the layer alone, among them any lower one that it had itself made. These reactions were searched, unless a note says otherwise: the sort that is fastest on the clean face and up to two others, at the roomiest places that the layer leaves, and the likeliest of a few sorts of attack on the inhibitor. For each, the precursor was lowered into the layer from up to 32 starts, held with its bonds half made, and annealed. The lowest structures were climbed to saddles, or scanned along those bonds. Where the top was low, the precursor was also drawn back out by stages, to look for a higher point on its way in. DFT then converged the best path's top and its products, but didn't follow the path between them. A saddle has a negative curvature in DFT along the reacting bonds, and may have soft unstable motions besides. Where none was reached, the top is a structure that springs held, without the springs' energy, which can lie above or below the true saddle. Where the way in has a top too, the values are for the one whose free energy at 500 K is estimated to be higher, and each rate takes whichever is higher by its own method and temperature. A second learned potential also annealed some of the best structures, and its structure is used where DFT found that clearly lower. A lower pose or path, or another reaction altogether, may exist.", "states": "All of these are r²SCAN+rVV10's, unless a key names another method. An atom's number is its place in the cell, and a bonded neighbour is any atom within about 1.3 times the sum of the covalent radii, which at a saddle can be a mere contact. Energies count from the surface before the step, with any arriving gas far away. A slab's gap and edges are those of the whole thin slab at its k-points, surface states and underside included, so they aren't the material's own. The dipole is the whole cell's, and is positive where its positive end is on top. The room above a site is the mean distance to the inhibitors' nearest heavy atom from points 1.5, 3 and 4.5 Å above it, each counted up to 6 Å. Positions are those of the precursor and the atoms that hold it, with the vacuum along +z.", "rates": "Rates are by transition-state theory, from each named method's energies on r²SCAN+rVV10's structures, with a value for each temperature. The spread is the range of the methods' logarithms. rev-vdW-DF2 and optB88-vdW are close kin, so their agreement shows little. Gases are ideal, with their translation, rigid rotation, symmetry number and spin. Calculated vibrations are r²SCAN+rVV10's harmonic ones, of the whole molecule and of the surface's light atoms that it engages. A small imaginary one counts as real, and any under 50 cm⁻¹ is raised to that. Vibrations from the clean face are r²SCAN+rVV10's harmonic ones for the same sort of state without the inhibitor, so they leave out any entropy that crowding takes. Estimated vibrations come from a rule of ours, which turns a gas's rigid motions into soft vibrations and is fitted to calculated ones, so their prefactors are only typical ones. On 919 calculated states, most of them outside that fit, it misses the free energy's thermal part by 12% on average (about 13-fold in a rate at 280 °C), and by far more with bulky ligands, so it's shifted to match a like calculated state where there is one. Every site is taken to cover 0.2 nm², to match the calculated one, to ignore its neighbours and to trap each molecule that strikes it while it's empty. Desorption follows from that by detailed balance. “At once” marks a constant over kT/h, about 10¹³ s⁻¹, where this theory fails and no spread is given. A reaction's rate is how fast an unreacted site is converted for good, if that were its only reaction. A product can fall back until its by-product leaves, or until a further step uses it up, which is assumed to take a second. Only the time that a site spends unreacted is counted, so a rate can exceed that step's. The rate includes the wait for a molecule, so it can't exceed the collisions, and methods that all reach that limit may still differ on the barrier. Tunnelling, other conformers and a weakly bound molecule's free gliding are left out, so the spread isn't the whole error. These are single steps on an ideal face, and not rates of growth."}, "known_errors": ["This method's transition states missed our check against measurements: r²SCAN+rVV10 put 18 of 19, mostly of small molecules on silicon and metals, lower against the gas than experiments do, and was off by 0.38 eV on average (76% of their mean size, or 3.7 decades in a rate at 250 °C), and rev-vdW-DF2 by 0.30 eV (59%). A second check judged r²SCAN+rVV10's mean errors by pass marks that we fixed beforehand. Its measurements are mostly of small molecules, and its desorptions mostly of weakly bound ones, near 200 K. The 55 free-energy barriers to desorption from metals were 22% off, mostly too high, which passes, but is no better than guessing one value for all (rev-vdW-DF2 was 30% off, mostly too low, and misses). Without Au and Ag r²SCAN+rVV10's error is 32%, which would miss. The 31 on bare oxides and graphite were 18% off, which passes (rev-vdW-DF2 was 29% off, and misses). The 20 prefactors of desorption were 1.5 decades off, mostly too high, which only just passes, but is no better than guessing one value for all. The 16 free-energy barriers to a first reaction on metals were 26% off, mostly too low, which misses (rev-vdW-DF2 was 26% off, mostly too low, and misses). The 14 free-energy barriers to a layer's decomposition on metals were 51% off, mostly too high, which misses, and is no better than guessing one value for all (rev-vdW-DF2 was 50% off, and misses). The worst was four times too high, in a perfect layer that left its fragments no free site, and 3 more layers gave no value. The 10 chances that a precursor reacts at a collision were 4.2 decades off, too high in 8, which misses, and is no better than guessing one value for all (rev-vdW-DF2 was 4.0 decades off, too high in 8, and misses). About half of those references are our estimates from the dose that saturates a face, whereas the calculation is for its best site. The 12 chances that H₂ or CH₄ reacts at a collision with a metal were 1.6 decades off, too high in 12, which passes (rev-vdW-DF2 was 1.0 decades off, too high in 10, and passes). The 43 full layers' densities were 27% off, which misses. On metals the outcome was right for 42 of 43 molecules that react on heating, and 18 of 27 that leave whole, which misses. Another 5 of its slowest cases hadn't ended. No rate was checked for a precursor of Mo, Ru or Hf, on a native oxide, or for any precursor on a layer.", "The layer is one packing in a small periodic cell, on an ideal slab, and a missing molecule repeats in every cell. A real layer has a range of gaps, and boundaries and dirt, and can spread aside to make room. A co-reactant can also change it, as by hydrolysing a silane's remaining ligands. So these numbers don't say whether a real film grows. No barrier in a layer has been checked against a measurement.", "Forty cases on layers were searched again, from another seed and with twice the effort. In r²SCAN+rVV10, 76 bound states moved by 0.06 eV on average (5% of the binding), and three were lower by 0.2 to 0.9 eV. 126 reactions' tops moved by 0.15 eV (13% of their mean distance from the gas's level): 12 were lower by 0.2 to 1.3 eV, and 14 higher by 0.2 to 1.0. So the fastest rate at 250 °C moved over a hundredfold on 17 of 75 faces. Both searches share their potentials and their rules for sites, and can miss the same path.", "Outside the rates, energies are electronic ones, extrapolated to no smearing, with no zero-point, thermal or entropy terms and no spin–orbit coupling. They hold for this slab and coverage, and the slab's size wasn't varied for this case.", "These are calculated steps on ideal slabs, and no forecast of whether or where a film grows, even where the methods agree. A rule that we built on such steps called 22 of 50 published cases of selective deposition rightly (44%), where always saying “no selectivity” gets 25.", "The SiOCH slab may not be in its lowest form. "], "doubts": ["This is one patch of 1.5 nm² of one glass, whose sites differ from each other and from other patches'. It has strained small rings, and hollows about 5 Å deep. Its methyls are all on top, where a real low-k film also has them inside, and often pores."], "on_the_full_layer": {"the_layer_alone": {"room_above_the_roomiest_site_Å": 6.0, "gap_eV": {"r²SCAN+rVV10": 3.83, "HSE06-D3(BJ)": 4.71}, "band_edges_from_the_vacuum_eV": {"r²SCAN+rVV10": {"highest_filled": -5.03, "lowest_empty": -1.2}, "HSE06-D3(BJ)": {"highest_filled": -5.71, "lowest_empty": -1.0}}, "dipole_e_Å": 0.03}, "binding": {"value": {"quantity": "adsorption energy of the whole precursor, which is negative where it binds", "eV": {"r²SCAN+rVV10": -0.48, "HSE06-D3(BJ)": -0.68, "optB88-vdW": -0.65, "rev-vdW-DF2": -0.42, "ωB97M-V": -0.54}, "agreement": "The slab's 5 methods with dispersion agree on the sign, and span 0.26 eV, or 54% of r²SCAN+rVV10's value."}, "held_by": "no bond or hydrogen bond, going by distances", "shortest_distances_Å": {"its Hf to the face's H": 3.3}, "height_of_its_Hf_above_the_undisturbed_layer's_highest_heavy_atom_Å": -0.8, "bader_charge_of_the_bound_molecule_e": 0.01}, "reactions": [{"sort": "exchange of its Cl with the face's O–H", "equation": "O–H* + HfCl₄ → O–HfCl₃* + HCl", "outcome": "DFT converged a saddle, which in the learned potential leads from the whole precursor to the products. On the way in between the inhibitors, the potential found no hump that lay above both its own top of the reaction and a level 1.1 eV under the gas.", "values": [{"quantity": "energy of the saddle, from the layer and the gas apart", "eV": {"r²SCAN+rVV10": 0.21, "HSE06-D3(BJ)": 0.11, "optB88-vdW": 0.06, "rev-vdW-DF2": 0.29, "ωB97M-V": 0.21}, "agreement": "The slab's 5 methods with dispersion agree on the sign, and span 0.23 eV, or 110% of r²SCAN+rVV10's value."}, {"quantity": "barrier, from the bound precursor to the saddle", "eV": {"r²SCAN+rVV10": 0.69, "HSE06-D3(BJ)": 0.79, "optB88-vdW": 0.72, "rev-vdW-DF2": 0.71, "ωB97M-V": 0.75}, "agreement": "The slab's 5 methods with dispersion span 0.10 eV, or 14% of r²SCAN+rVV10's value."}, {"quantity": "that top less the same reaction's on the clean face, each from its own reactants apart, in its own cell and at its own best site, which needn't be the same one", "eV": {"r²SCAN+rVV10": 0.5, "HSE06-D3(BJ)": 0.5, "optB88-vdW": 0.45, "rev-vdW-DF2": 0.5, "ωB97M-V": 0.43}, "agreement": "The slab's 5 methods with dispersion agree on the sign, and span 0.07 eV, or 14% of r²SCAN+rVV10's value."}, {"quantity": "reaction energy with all the products on the surface, from the layer and the gas apart", "eV": {"r²SCAN+rVV10": -0.04, "HSE06-D3(BJ)": -0.2, "optB88-vdW": -0.26, "rev-vdW-DF2": 0.02, "ωB97M-V": -0.17}, "agreement": "The slab's 5 methods with dispersion lie on both sides of zero, and span 0.28 eV, about a value near zero."}, {"quantity": "reaction energy with its last product in the gas, from the layer and the gas apart", "eV": {"r²SCAN+rVV10": 0.32, "HSE06-D3(BJ)": 0.13, "optB88-vdW": 0.12, "rev-vdW-DF2": 0.33, "ωB97M-V": 0.18}, "agreement": "The slab's 5 methods with dispersion agree on the sign, and span 0.21 eV, or 66% of r²SCAN+rVV10's value."}], "states": [{"state": "the reaction's top", "energy_eV": 0.21, "lengths_Å": {"H108–Cl130": 1.43, "Hf127–O107": 2.02, "O107–H108": 1.4, "Hf127–Cl130": 2.78}, "height_of_its_Hf_above_the_undisturbed_layer's_highest_heavy_atom_Å": -1.1, "bonded_neighbours_Å": {"O107": "Si72 1.65, Hf127 2.02", "H108": "Cl130 1.43", "Hf127": "O107 2.02, Cl128 2.31, Cl129 2.32, Cl131 2.32, Cl130 2.78", "Cl130": "H108 1.43, Hf127 2.78"}, "bader_charges_e": {"O107": -1.47, "H108": 0.48, "Hf127": 2.49, "Cl130": -0.52}, "gap_eV": {"r²SCAN+rVV10": 2.56, "HSE06-D3(BJ)": 3.58}, "dipole_e_Å": -0.24}, {"state": "the products on the surface", "energy_eV": -0.04, "lengths_Å": {"H108–Cl130": 1.3, "Hf127–O107": 1.9, "O107–H108": 3.29, "Hf127–Cl130": 3.71}, "height_of_its_Hf_above_the_undisturbed_layer's_highest_heavy_atom_Å": -1.2, "bonded_neighbours_Å": {"O107": "Si72 1.63, Hf127 1.90", "H108": "Cl130 1.30", "Hf127": "O107 1.90, Cl129 2.31, Cl131 2.32, Cl128 2.32", "Cl130": "H108 1.30"}, "bader_charges_e": {"O107": -1.46, "H108": 0.35, "Hf127": 2.48, "Cl130": -0.36}, "gap_eV": {"r²SCAN+rVV10": 2.94, "HSE06-D3(BJ)": 3.96}, "dipole_e_Å": -0.21}, {"state": "the surface without what leaves", "energy_eV": 0.32, "lengths_Å": {"Hf127–O107": 1.9}, "height_of_its_Hf_above_the_undisturbed_layer's_highest_heavy_atom_Å": -2.0, "bonded_neighbours_Å": {"O107": "Si72 1.64, Hf127 1.90", "Hf127": "O107 1.90, Cl131 2.31, Cl129 2.32, Cl128 2.33"}, "bader_charges_e": {"O107": -1.46, "Hf127": 2.48}, "gap_eV": {"r²SCAN+rVV10": 2.97, "HSE06-D3(BJ)": 3.99}, "dipole_e_Å": -0.07}], "positions_Å": {"the reaction's top": "Si72 8.65 6.66 14.62; O107 7.37 6.43 15.63; H108 6.18 5.92 15.10; Hf127 6.32 6.91 17.28; Cl128 5.88 5.22 18.79; Cl129 4.67 8.53 17.38; Cl130 4.78 5.71 15.31; Cl131 8.10 8.02 18.28"}}, {"sort": "an attack across the Si–O bond that anchors the inhibitor", "equation": "O–[C₄H₁₂NSi]* + HfCl₄ → O–HfCl₃* + [C₄H₁₂NSi]Cl"}], "rates": {"celsius": [150, 250, 350], "gas_pressure_Pa": 10, "log10_collisions_with_a_site_per_second": [4.2, 4.1, 4.1], "the_whole_molecule": {"vibrations": "estimated", "entropy_of_adsorption_J_per_mol_K_at_250_C_and_1_bar": -164, "desorption": {"log10_prefactor_per_second_at_250_C": 16.5, "arrhenius_activation_energy_eV_at_250_C": {"r²SCAN+rVV10": 0.36, "optB88-vdW": 0.54, "HSE06-D3(BJ)": 0.57, "ωB97M-V": 0.42}, "log10_rate_constant_per_second": {"r²SCAN+rVV10": [12.1, 13.0, "at once"], "rev-vdW-DF2": [12.8, "at once", "at once"], "optB88-vdW": [10.0, 11.3, 12.1], "HSE06-D3(BJ)": [9.7, 11.0, 11.9], "ωB97M-V": [11.4, 12.4, 13.0], "spread": [3.1, null, null]}}, "log10_share_of_sites_taken_if_it_did_not_react": {"r²SCAN+rVV10": [-8.0, -8.9, -9.4], "rev-vdW-DF2": [-8.6, -9.4, -9.9], "optB88-vdW": [-5.8, -7.2, -8.0], "HSE06-D3(BJ)": [-5.6, -6.9, -7.8], "ωB97M-V": [-7.2, -8.3, -9.0], "spread": [3.0, 2.5, 2.1]}}, "reactions": [{"equation": "O–H* + HfCl₄ → O–HfCl₃* + HCl", "vibrations": "calculated and from the clean face and estimated", "over_its_transition_state_from_the_bound_molecule": {"log10_prefactor_per_second_at_250_C": 12.6, "arrhenius_activation_energy_eV_at_250_C": {"r²SCAN+rVV10": 0.55, "rev-vdW-DF2": 0.57, "optB88-vdW": 0.58, "HSE06-D3(BJ)": 0.65, "ωB97M-V": 0.61}, "log10_rate_constant_per_second": {"r²SCAN+rVV10": [6.1, 7.3, 8.2], "rev-vdW-DF2": [5.8, 7.1, 8.0], "optB88-vdW": [5.7, 7.0, 8.0], "HSE06-D3(BJ)": [4.9, 6.3, 7.4], "ωB97M-V": [5.3, 6.7, 7.7], "spread": [1.2, 1.0, 0.8]}}, "log10_reverse_rate_constant_per_second": {"r²SCAN+rVV10": [9.2, 9.6, 9.9], "rev-vdW-DF2": [9.0, 9.4, 9.8], "optB88-vdW": [8.4, 8.9, 9.3], "HSE06-D3(BJ)": [8.5, 9.0, 9.4], "ωB97M-V": [7.6, 8.3, 8.8], "spread": [1.6, 1.3, 1.1]}, "desorption_of_its_by_product": {"log10_prefactor_per_second_at_250_C": 14.0, "arrhenius_activation_energy_eV_at_250_C": {"r²SCAN+rVV10": 0.27, "rev-vdW-DF2": 0.22, "optB88-vdW": 0.29, "HSE06-D3(BJ)": 0.24, "ωB97M-V": 0.27}, "log10_rate_constant_per_second": {"r²SCAN+rVV10": [10.8, 11.4, 11.8], "rev-vdW-DF2": [11.3, 11.8, 12.1], "optB88-vdW": [10.5, 11.1, 11.6], "HSE06-D3(BJ)": [11.1, 11.6, 12.0], "ωB97M-V": [10.8, 11.4, 11.8], "spread": [0.8, 0.7, 0.5]}}, "log10_chance_that_a_colliding_molecule_reacts_before_it_leaves": {"r²SCAN+rVV10": [-6.1, -5.7, -5.3], "rev-vdW-DF2": [-7.0, -6.4, -6.0], "optB88-vdW": [-4.3, -4.2, -4.1], "HSE06-D3(BJ)": [-4.9, -4.7, -4.5], "ωB97M-V": [-6.1, -5.7, -5.3], "spread": [2.7, 2.2, 1.9]}, "log10_rate_per_site_per_second_if_it_were_the_only_reaction": {"r²SCAN+rVV10": [-1.9, -1.5, -1.3], "rev-vdW-DF2": [-2.8, -2.3, -1.9], "optB88-vdW": [-0.1, -0.1, -0.1], "HSE06-D3(BJ)": [-0.7, -0.6, -0.5], "ωB97M-V": [-1.9, -1.6, -1.3], "spread": [2.7, 2.2, 1.8]}}, {"equation": "O–[C₄H₁₂NSi]* + HfCl₄ → O–HfCl₃* + [C₄H₁₂NSi]Cl, where the inhibitor's group is in square brackets", "vibrations": "estimated", "over_its_transition_state_from_the_bound_molecule": {"log10_prefactor_per_second_at_250_C": 12.6, "log10_rate_constant_per_second": {"r²SCAN+rVV10": [-7.9, -4.0, -1.3], "rev-vdW-DF2": [-8.3, -4.3, -1.6], "optB88-vdW": [-8.7, -4.6, -1.9], "HSE06-D3(BJ)": [-10.3, -5.9, -2.9], "ωB97M-V": [-6.9, -3.1, -0.6], "spread": [3.4, 2.8, 2.3]}}, "log10_rate_per_site_per_second_if_it_were_the_only_reaction": {"r²SCAN+rVV10": [-15.9, -12.8, -10.7], "rev-vdW-DF2": [-16.9, -13.7, -11.5], "optB88-vdW": [-14.6, -11.8, -9.9], "HSE06-D3(BJ)": [-15.8, -12.8, -10.7], "ωB97M-V": [-14.1, -11.4, -9.5], "spread": [2.8, 2.3, 2.0]}}]}}, "run_times": ["annealing of the layer with the learned potential PET-MAD and D3(BJ) (126 atoms): 526 s on 16 vCPUs (AMD EPYC).", "search for the precursor's poses on the layer with the learned potential PET-MAD and D3(BJ) (131 atoms): 921 s on 16 vCPUs (AMD EPYC).", "search for the precursor's reaction in the layer with the learned potential PET-MAD and D3(BJ), 2 runs (131 atoms): 1,719 to 2,820 s each on 16 vCPUs (AMD EPYC, Intel Xeon).", "r²SCAN+rVV10 relaxation of a molecule in the DFT code, with the learned potential PET-MAD choosing the steps, 3 runs (2 to 19 atoms): 15 to 59 s each on 8 vCPUs (AMD EPYC).", "r²SCAN+rVV10 single point of a molecule in the DFT code, with a search for lower electronic states, 3 runs (2 to 19 atoms): 16 to 63 s each on 8 vCPUs (AMD EPYC).", "r²SCAN+rVV10 relaxation, with the learned potential PET-MAD choosing the steps, 9 runs (112 to 131 atoms): 32 to 178 s each on 16 vCPUs (AMD EPYC).", "anneals by molecular dynamics, and relaxations with a learned potential, and not DFT, 3 runs (131 atoms): 113 to 138 s each on one shared H100.", "r²SCAN+rVV10 single point, with a search for lower electronic states, 8 runs (112 to 131 atoms): 73 to 145 s each on 16 vCPUs (AMD EPYC, Intel Xeon).", "r²SCAN+rVV10 search for a saddle in the DFT code, with the learned potential PET-MAD choosing the steps, 2 runs (131 atoms): 118 to 204 s each on 16 vCPUs (AMD EPYC).", "rev-vdW-DF2 single point, with a search for lower electronic states (126 atoms): 60 s on 16 vCPUs (AMD EPYC).", "optB88-vdW single point, with a search for lower electronic states (126 atoms): 51 s on 16 vCPUs (AMD EPYC).", "HSE06-D3(BJ) single point, with a search for lower electronic states (126 atoms): 17 s on one H200.", "ωB97M-V single point, with a search for lower electronic states (126 atoms): 25 s on one H200.", "rev-vdW-DF2 single point of a molecule in the DFT code, with a search for lower electronic states, 3 runs (2 to 19 atoms): 15 to 45 s each on 8 vCPUs (AMD EPYC).", "optB88-vdW single point of a molecule in the DFT code, with a search for lower electronic states, 3 runs (2 to 19 atoms): 11 to 43 s each on 8 vCPUs (AMD EPYC).", "HSE06-D3(BJ) single point of a molecule in the DFT code, with a search for lower electronic states, 2 runs (2 to 5 atoms): 14 to 31 s each on 8 vCPUs (AMD EPYC).", "ωB97M-V single point of a molecule in the DFT code, with a search for lower electronic states, 2 runs (2 to 5 atoms): 35 to 54 s each on 8 vCPUs (AMD EPYC).", "HSE06-D3(BJ) single point of a molecule in the DFT code, with a search for lower electronic states (19 atoms): 13 s on one H200.", "ωB97M-V single point of a molecule in the DFT code, with a search for lower electronic states (19 atoms): 22 s on one H200.", "rev-vdW-DF2 single points on 7 structures in the DFT code, with a search for lower electronic states (131 atoms): 397 s on 16 vCPUs (AMD EPYC).", "optB88-vdW single points on 7 structures in the DFT code, with a search for lower electronic states (131 atoms): 498 s on 16 vCPUs (AMD EPYC).", "HSE06-D3(BJ) single points on 7 structures in the DFT code, with a search for lower electronic states (131 atoms): 95 s on one H200.", "ωB97M-V single points on 7 structures in the DFT code, with a search for lower electronic states (131 atoms): 189 s on one H200.", "r²SCAN+rVV10 force constants by finite differences in the DFT code, 2 runs (126 to 131 atoms): 221 to 448 s each on 16 vCPUs (AMD EPYC, Intel Xeon).", "r²SCAN+rVV10 force constants by finite differences in the DFT code (5 atoms): 127 s on 8 vCPUs (AMD EPYC)."]}